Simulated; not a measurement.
{"formula": "CaY5Al3", "space_group": "P6_3/mcm", "property": "magnetic moments under pressure", "method": {"name": "r²SCAN, from cells of slightly less and more volume with the shape and atoms relaxed, at 0 K", "program": "dft", "known_error": "In our tests of r²SCAN on three strongly magnetic metals, the net moment's fall with pressure was within 12% of the measured one in two of them, but three times too small in YFe₂, and in 29 crystals whose d ln m/d ln V was 1 or more, another meta-GGA found no magnetic order in half, and typically differed by a factor of two in the rest."}, "caution": "The crystal's structure or ground state is in some doubt; see the notes after the results.", "structure": {"cell": {"a": 9.134, "c": 6.696}, "sites": [["Ca", "2b", 0, 0, 0], ["Y", "4d", "1/3", "2/3", 0], ["Y", "6g", 0.328, 0, 0.25], ["Al", "6g", 0.6593, 0, 0.25]], "relaxed_in": "r²SCAN", "starting_structure": "a calculated one from the Alexandria database"}, "values": {"log_moment_slope_with_log_volume": 0.71, "hydrostatic_bulk_modulus_GPa": 52.6}, "ground_state": {"method": "r²SCAN", "program": "dft", "energy_above_hull_meV_per_atom": 21, "magnetic_order": "antiferromagnetic", "kind_of_order_is_decided_in_this_method": false}, "notes_on_the_results": {"notes": ["With 2% less and more volume (steps of 0.02 in ln V), and the shape and atoms relaxed, in the same magnetic order, the pressure changes by +1.09 and −1.01 GPa, which is a bulk modulus of 52.6 GPa. Each 1% of volume changes a by 0.29% and c by 0.41%.", "The integral of the spin density's size, which is 0.18 μB per atom, changes by −1.49% when squeezed and by +1.35% when stretched, so d ln m/d ln V is 0.71.", "The remaining notes are on the crystal's structure and ground state.", "The magnetic order is undecided, since the lowest states are too close to rank with confidence. DFT often gives a metal weak moments that the real one lacks, so this one's may not be real.", "In its magnetic order, a distortion shifts atoms by up to 0.04 Å, which is averaged out in the structure that is given."]}, "run_times": {"this_property": ["r²SCAN relaxation in a fixed cell, 5 runs (36 atoms, 144 k-points, spin-polarised): from 3.3 min (3 steps) to 4.5 min (4 steps) on 16 vCPUs (AMD EPYC), summing to 19 min."]}}